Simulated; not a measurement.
{"formula": "HfSe", "space_group": "Pnma", "property": "band gap", "method": {"name": "HSE06, without phonons or spin–orbit coupling, but for the values that name the coupling", "program": "dft", "known_error": "In our tests HSE06 closed several narrow gaps, of up to 0.3 eV, and an optical one of 0.75 eV. A zero can also be false where the real crystal has a lower symmetry."}, "notes": ["The calculation keeps the crystal's symmetry, so it could miss a gap that needs orbitals or charges to order, or atoms to pair."], "structure": {"cell": {"a": 7.158, "b": 3.461, "c": 6.394}, "sites": [["Hf", "4c", 0.0076, 0.25, 0.1974], ["Se", "4c", 0.2141, 0.25, 0.5739]], "relaxed_in": "r²SCAN", "starting_structure": "a calculated one from the Alexandria database"}, "values": {"band_gap_eV": 0.0, "band_gap_with_spin_orbit_eV": 0.0}, "ground_state": {"method": "r²SCAN", "program": "dft", "energy_above_hull_meV_per_atom": 100, "band_gap_eV": 0.0, "band_gap_with_spin_orbit_eV": 0.0, "magnetic_order": "none"}, "notes_on_the_results": {"notes": ["The valence and conduction bands overlap, by at least 0.60 eV.", "When HSE06 is made self-consistent with spin–orbit coupling, any gap is still under 0.05 eV.", "The remaining notes are on the crystal's structure and ground state.", "The crystal lies 100 meV per atom above another structure of this formula, one built by analogy with a form of ZrSe, in space group P-6m2."]}, "run_times": {"this_property": ["HSE06 single point with band energies (8 atoms, 108 k-points, bands at 8 k-points): 23 s on 16 vCPUs (AMD EPYC).", "HSE06+SOC single point with band energies (8 atoms, 108 k-points, bands at 4 k-points): 3.2 min on 32 vCPUs (AMD EPYC).", "Together these used 1.8 vCPU-hours."]}}